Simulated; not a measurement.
{"formula": "Sc3InCN", "space_group": "P-3m1", "property": "relaxed structure and formation energy", "method": {"name": "r²SCAN", "program": "dft", "known_error": "On alloys and other crystals with few anions or none in our tests, it missed measured formation enthalpies by 0.05 eV per atom and volumes by 1.5% on average. Its competing phases and elements may have used any of our builds. Put on one zero, their energies agreed within 0.13 meV per atom in nine of ten, but about one magnetic run in fifty ended in another state."}, "notes": ["A learned potential took the relaxation's first steps, and DFT finished it. No distortion of lower symmetry was looked for, except any that an order of spins or orbitals brings, so the crystal may be unstable against one.", "The hull is built from a list of measured and predicted phases of these elements, in the same method. Most of those were relaxed by a learned potential and then loosely by DFT, which in a few left the potential's cell as it was.", "In our tests the cohesive energies of 22 transition metals missed by 0.4 eV per atom on average, and a compound carries its elements' errors in proportion.", "The states at the Fermi level are averaged over about 0.1 eV.", "A label such as Sc1 counts that element's sites, in the structure's order.", "Our list of phases has no other structure of this formula, so none was compared."], "caution": "Some of these results are doubtful; see the notes after them.", "structure": {"cell": {"a": 3.277, "c": 20.619}, "sites": [["Sc", "1a", 0, 0, 0], ["Sc", "1b", 0, 0, 0.5], ["Sc", "2d", "1/3", "2/3", 0.1199], ["Sc", "2d", "1/3", "2/3", 0.3754], ["In", "2c", 0, 0, 0.244], ["C", "2d", "1/3", "2/3", 0.57], ["N", "2d", "1/3", "2/3", 0.9357]], "relaxed_in": "r²SCAN", "before_relaxation": {"source": "a calculated one from the Open Quantum Materials Database", "space_group": "P-3m1", "cell": {"a": 3.278, "c": 20.642}, "sites": [["Sc", "1a", 0, 0, 0], ["Sc", "1b", 0, 0, 0.5], ["Sc", "2d", "1/3", "2/3", 0.1198], ["Sc", "2d", "1/3", "2/3", 0.3757], ["In", "2c", 0, 0, 0.2444], ["C", "2d", "1/3", "2/3", 0.5697], ["N", "2d", "1/3", "2/3", 0.9352]]}}, "values": {"formation_energy_eV_per_atom": -1.099, "energy_above_hull_meV_per_atom": 83, "cohesive_energy_eV_per_atom": 5.58, "band_gap_eV": 0.0, "states_at_fermi_level_per_eV_per_atom": 0.47, "unenhanced_sommerfeld_coefficient_mJ_per_K2_per_mol_of_atoms": 1.11, "density_g_per_cm3": 4.77, "volume_Å3_per_atom": 15.98, "magnetic_order": "ferromagnetic", "kind_of_order_is_decided_in_this_method": true, "net_moment_μB_per_formula_unit": 0.24, "dimensions_of_bonding": 3, "is_polar": false, "nearest_neighbours_Å": {"Sc–C": 2.2, "Sc–N": 2.21, "Sc–In": 3.18}, "neighbours": {"Sc1": "6 N at 2.31 Å and 12 Sc (6 at 3.11 and 6 at 3.28 Å) [ScN₆ octahedron]", "Sc2": "6 C at 2.38 Å and 12 Sc (6 at 3.19 and 6 at 3.28 Å) [ScC₆ octahedron]", "Sc3": "3 N at 2.21 Å, 9 Sc (3 at 3.11 and 6 at 3.28 Å) and 3 In at 3.18 Å", "Sc4": "3 C at 2.20 Å, 9 Sc (3 at 3.19 and 6 at 3.28 Å) and 3 In at 3.31 Å", "In": "6 Sc (3 at 3.18 and 3 at 3.31 Å) and 6 In at 3.28 Å [anticuboctahedron]", "C": "6 Sc (3 at 2.20 and 3 at 2.38 Å) [CSc₆ octahedron, angles 87 to 96°]", "N": "6 Sc (3 at 2.21 and 3 at 2.31 Å) [NSc₆ octahedron, angles 87 to 96°]"}, "lowest_mixture_of_other_formulas": [{"formula": "Sc3InC", "space_group": "Pm-3m", "share_of_atoms": 0.521, "formation_energy_eV_per_atom": -0.812, "structure_is_from": "the Materials Project"}, {"formula": "ScN", "space_group": "Fm-3m", "share_of_atoms": 0.333, "formation_energy_eV_per_atom": -2.18, "structure_is_from": "the Materials Project"}, {"formula": "ScIn3", "space_group": "Pm-3m", "share_of_atoms": 0.083, "formation_energy_eV_per_atom": -0.396, "structure_is_from": "the Materials Project"}, {"formula": "C", "share_of_atoms": 0.062}], "energy_above_that_mixture_meV_per_atom": 83}, "notes_on_the_results": {"notes": ["Through its 0 to 6 C and 0 to 6 N, each Sc shares edges with 3 to 12 Sc, and corners with 6 to 9 Sc (Sc–N/C–Sc 96 to 176°). That count leaves out In.", "The formation energy is relative to hcp Sc (ferromagnetic in r²SCAN, unlike the real metal; the moments lower that metal by about 40 meV per Sc atom), tetragonal In, graphite and N₂ molecules.", "DFT often gives a metal weak moments that the real one lacks, so this one's may not be real."]}, "run_times": {"relaxation_and_ground_state": ["The learned potential PET-MAD, first guess at the structure, which DFT may not use (12 atoms): 15 s on 4 vCPUs (AMD EPYC).", "r²SCAN single point, 10 runs (12 atoms): from 8 s (225 k-points, light settings) to 28 s (225 k-points, spin-polarised, light settings) on 4 vCPUs (AMD EPYC), summing to 2.9 min.", "r²SCAN single point, 4 runs (spin-polarised): from 14 s (12 atoms, 450 k-points) to 46 s (24 atoms, 144 k-points, light settings) on 16 vCPUs (AMD EPYC), summing to 1.8 min.", "r²SCAN relaxation (12 atoms, 288 k-points, spin-polarised, 5 steps): 15 s on 16 vCPUs (AMD EPYC).", "r²SCAN single point with band energies (12 atoms, 450 k-points, bands at 172 k-points, spin-polarised): 23 s on 16 vCPUs (AMD EPYC).", "Together these used 51 vCPU-minutes."]}}